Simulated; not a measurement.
{"formula": "Zr2V3Fe", "space_group": "R-3m", "property": "orbital make-up of the electronic states", "method": {"name": "r²SCAN, with Löwdin's projections of the states", "program": "our DFT code", "known_error": "In our tests on 61 crystals, our DFT code and VASP agreed within 0.05 eV on a centre and 1 point on a share nine times in ten, but another choice of orbitals often changes a share by 10 to 60% of itself, and typically moves a centre by 0.1 eV, or by 0.3 for an early metal's d and 0.7 for a metal's p."}, "notes": ["Our DFT code projects the states on free atoms' orbitals, made orthogonal by Löwdin's method, and our own script averages over energy, so counts and shares are approximate.", "A shell's centre is the mean energy of the middle 80% of its filled states, over all its element's atoms, and its marks are the means around their 10% and 90% points. Its count includes its share of the bonds, so a formally empty shell has one too.", "Energies are from the Fermi level, and states are counted down to −12 eV, or −17 for Zr 4d and V 3d. A shell may have gaps between its marks, so its centre is a mean and needn't be a level. Weight in a distant band can pull a mark far out, and the centre too.", "Densities of states are of both spins, and are converged to about 5%, except beside narrow peaks and in dips. Those at the Fermi level are averaged over about 0.1 eV, so beside a steep edge they take in its tail.", "The rest of the states lies in shells that aren't named, such as most elements' outer s, or in no orbital, as between the atoms. Most metals' empty p shells aren't projected on, so their neighbours' counts and shares take in part of that weight.", "The remaining notes are on the crystal's structure and ground state.", "r²SCAN puts the magnetic metals Cr, Fe and Co too low in energy beside many of their compounds, so one that has been made can seem unstable, most of all where that element is among its competing phases.", "r²SCAN can give a metal moments that are too large, or that the real one lacks, and can choose the wrong order."], "structure": {"cell": {"a": 5.263, "c": 12.099}, "sites": [["Zr", "6c", 0, 0, 0.3741], ["V", "9d", 0.5, 0, 0.5], ["Fe", "3a", 0, 0, 0]], "relaxed_in": "r²SCAN", "starting_structure": "a calculated one from the Materials Project"}, "values": {"filled_shells": {"Zr 4d": {"electrons_per_atom": 3.2, "centre_eV": -1.53, "lower_mark_eV": -3.3, "upper_mark_eV": -0.4}, "V 3d": {"electrons_per_atom": 3.9, "centre_eV": -1.42, "lower_mark_eV": -3.0, "upper_mark_eV": -0.4}, "Fe 3d": {"electrons_per_atom": 6.8, "centre_eV": -2.28, "lower_mark_eV": -3.3, "upper_mark_eV": -0.9}}, "states_at_the_fermi_level_per_eV_per_atom": 0.8, "mean_states_per_eV_per_atom_in_ranges_from_the_fermi_level": {"−1.5 to 0 eV": 1.6, "−0.3 to 0 eV": 0.95, "0 to 0.3 eV": 0.82, "0 to 1.5 eV": 1.16}, "shares_at_the_fermi_level_percent": {"V 3d": 57, "Zr 4d": 22, "Fe 3d": 7, "the rest": 15}, "states_at_the_fermi_level_per_eV_per_atom_of_its_element": {"Zr 4d": 0.52, "V 3d": 0.91, "Fe 3d": 0.33}}, "ground_state": {"method": "r²SCAN", "program": "our DFT code", "energy_above_hull_meV_per_atom": 3, "magnetic_order": "ferrimagnetic"}, "notes_on_the_results": {"notes": ["Within 1.5 eV of the Fermi level the density of states, per eV and atom and averaged over about 0.1 eV, is highest (2.05) at −1.25 eV. It stays above half of that from −1.73 to −0.18 eV, which reaches beyond those 1.5 eV. Within 1.5 eV of the Fermi level it is lowest (0.66) at +0.35 eV."]}, "run_times": {"this_property": ["Our DFT code, r²SCAN single point with density of states (6 atoms, 8×8×8 k-mesh, 16×16×16 k-mesh for the density of states, spin-polarised): 31 s on 16 vCPUs (AMD EPYC)."]}}